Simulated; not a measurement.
{"formula": "K3GaF6", "space_group": "P2_1/c", "property": "electric field gradients and quadrupole couplings", "method": {"name": "r²SCAN", "program": "dft", "known_error": "In our tests on 74 crystals, 83 quadrupole couplings of various elements lay typically 10% from the measured ones, and within 25% four times in five, though small ones can be far off."}, "notes": ["The gradients are for atoms at rest. Vzz is the tensor's principal value of largest size. A coupling is the size of eQVzz/h, for the isotope's tabulated quadrupole moment Q (Stone, IAEA, INDC(NDS)-0833, 2021). A site's number counts its element's sites in the structure's order.", "The remaining notes are on the crystal's structure and ground state.", "The gap of a halide in r²SCAN is typically 25 to 35% too narrow, by our tests."], "caution": "Some of these results are doubtful; see the notes after them.", "structure": {"cell": {"a": 6.03, "b": 6.216, "c": 10.513, "beta": 125.17}, "sites": [["K", "2a", 0, 0, 0], ["K", "4e", 0.2363, 0.0477, 0.7494], ["Ga", "2d", 0.5, 0, 0.5], ["F", "4e", 0.2064, 0.1715, 0.4613], ["F", "4e", 0.282, 0.7484, 0.4468], ["F", "4e", 0.375, 0.0344, 0.2892]], "relaxed_in": "r²SCAN", "starting_structure": "a calculated one from the Open Quantum Materials Database"}, "values": {"sites": {"K1": {"Vzz_1e21_V_per_m2": 0.55, "asymmetry": 0.9, "isotope": "39K", "quadrupole_coupling_size_MHz": 0.799, "highest_NQR_line_MHz": 0.45}, "K2": {"Vzz_1e21_V_per_m2": -1.16, "asymmetry": 0.16, "isotope": "39K", "quadrupole_coupling_size_MHz": 1.69, "highest_NQR_line_MHz": 0.851}, "Ga": {"Vzz_1e21_V_per_m2": 0.44, "asymmetry": 0.48, "Vzz_axis": "towards a neighbouring F", "isotope": "69Ga", "quadrupole_coupling_size_MHz": 1.81, "highest_NQR_line_MHz": 0.941}, "F1": {"Vzz_1e21_V_per_m2": 7.9, "asymmetry": 0.09}, "F2": {"Vzz_1e21_V_per_m2": 7.98, "asymmetry": 0.11}, "F3": {"Vzz_1e21_V_per_m2": 8.08, "asymmetry": 0.02}}}, "ground_state": {"method": "r²SCAN", "program": "dft", "energy_above_hull_meV_per_atom": 0, "magnetic_order": "none"}, "notes_on_the_results": {"notes": ["By Löwdin's projections, Ga's p orbital along the axis of Vzz holds 0.38 electrons, and the two across it 0.39 each on average. These counts move charge from anions to cations, so they compare only between sites with like neighbours, and to about 0.03 electron. In our tests an imbalance of under 0.2 electron followed the gradient poorly.", "Where the asymmetry is near 1, Vzz's sign and axis say little."]}, "run_times": {"this_property": ["r²SCAN single point with electric field gradients (20 atoms, 108 k-points): 6 s on 16 vCPUs (AMD EPYC).", "r²SCAN single point (20 atoms, 108 k-points): 7 s on 16 vCPUs (AMD EPYC).", "Together these used 3.5 vCPU-minutes."]}}